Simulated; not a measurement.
{"formula": "KGaSn2F8", "space_group": "P-1", "property": "effective masses", "method": {"name": "r²SCAN without spin–orbit coupling or phonons, as the bare bands' conductivity masses, averaged over each edge's carriers at 300 K", "program": "The DFT code and BoltzTraP2 26.3.1", "known_error": "In our tests against HSE06 with spin–orbit coupling, r²SCAN's mean masses were 8% off for the electrons of 12 semiconductors and 13% off for the holes of nine, which were mostly too light."}, "notes": ["A carrier's mass is the harmonic mean over directions.", "The distance to the next band is the least at one k-point, among the states within 0.1 eV of the edge.", "Spin–orbit coupling on its heavy atoms can change the masses markedly.", "Coordinates of k are in the reciprocal axes of the conventional cell.", "The remaining notes are on the crystal's structure and ground state.", "The gap of a halide in r²SCAN is typically 25 to 35% too narrow, by our tests."], "caution": "The crystal's structure or ground state is in some doubt; see the notes after the results.", "values": {"electron_mass_mₑ": 0.94, "electron_masses_by_direction_mₑ": {"at 5° from the normal to the ac plane": 0.59, "at 10° from a": 0.92, "at 16° from [10−1]": 2.4}, "electron_density_of_states_mass_mₑ": 1.1, "effective_density_of_conduction_states_at_300_K_per_cm3": 2.8e+19, "conduction_bottom_at": "zone-boundary point k = (0, 0.5, 0)", "distance_to_the_next_conduction_band_eV": 1.19, "hole_mass_mₑ": 1.9, "hole_masses_by_direction_mₑ": {"at 6° from c": 1.0, "at 12° from the normal to the ac plane": 2.6, "at 11° from the normal to the bc plane": 5.7}, "hole_density_of_states_mass_mₑ": 3.5, "effective_density_of_valence_states_at_300_K_per_cm3": 1.6e+20, "valence_top_at": "near k = (0.2, −0.2, 0)", "distance_to_the_next_valence_band_eV": 0.71}, "structure": {"cell": {"a": 5.174, "b": 7.32, "c": 7.414, "alpha": 64.14, "beta": 54.62, "gamma": 74.95}, "sites": [["K", "1a", 0, 0, 0], ["Ga", "1b", 0, 0, 0.5], ["Sn", "2i", 0.4497, 0.4015, 0.2822], ["F", "2i", -0.0807, 0.195, 0.6245], ["F", "2i", 0.1989, 0.8428, 0.6702], ["F", "2i", 0.3871, 0.1445, 0.2361], ["F", "2i", 0.1981, 0.5498, 0.0813]], "relaxed_in": "r²SCAN", "starting_structure": "a calculated one from the Alexandria database"}, "ground_state": {"method": "r²SCAN", "program": "dft", "energy_above_hull_meV_per_atom": 20, "magnetic_order": "none"}, "notes_on_the_results": {"notes": ["The remaining notes are on the crystal's structure and ground state.", "The crystal's relaxation moved far from the starting structure."]}, "run_times": {"this_property": ["r²SCAN single point with band energies, 5 runs (12 atoms, 45 k-points): from 7 s (bands at 295 k-points) to 18 s (bands at 320 k-points) on 16 vCPUs, summing to 55 s.", "r²SCAN single point with band energies (12 atoms, 45 k-points, bands at 1 k-point): 12 s on 4 vCPUs (Intel Xeon).", "BoltzTraP2, band interpolation and Boltzmann transport (12 atoms, 2 bands, 677 irreducible k-points): 9 s on 4 vCPUs (AMD EPYC).", "Together these used 16 vCPU-minutes."]}}